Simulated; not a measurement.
{"formula": "CaFeRhC2", "space_group": "I-4m2", "property": "relaxed structure and formation energy", "method": {"name": "r²SCAN", "program": "dft", "known_error": "On magnetic metals in our tests, it missed measured formation enthalpies by 0.08 eV per atom and volumes by 2% on average. Its competing phases and elements may have used any of our builds. Put on one zero, their energies agreed within 0.13 meV per atom in nine of ten, but about one magnetic run in fifty ended in another state."}, "notes": ["The hull is built from a list of measured and predicted phases of these elements, in the same method. Most of those were relaxed by a learned potential and then loosely by DFT, which in a few left the potential's cell as it was.", "In our tests the cohesive energies of 22 transition metals missed by 0.4 eV per atom on average, and a compound carries its elements' errors in proportion.", "The states at the Fermi level are averaged over about 0.1 eV.", "Our list of phases has no other structure of this formula, so none was compared.", "r²SCAN puts the magnetic metals Cr, Fe and Co too low in energy beside many of their compounds, so one that has been made can seem unstable, most of all where that element is among its competing phases. In our tests, the formation energies of CoSb, Co₂P, Zr₂Co, HfCo₂, FeGe, FeSi and Cr₃Si lay about 0.1 to 0.2 eV per atom above measured ones, but those of Pt's alloys with Cr or Fe (CrPt₃, FePt, FePt₃ and Fe₃Pt) lay about as far below.", "r²SCAN can give a metal moments that are too large, or that the real one lacks, and can choose the wrong order."], "caution": "Some of these results are doubtful; see the notes after them.", "values": {"formation_energy_eV_per_atom": 0.121, "energy_above_hull_meV_per_atom": 361, "cohesive_energy_eV_per_atom": 5.36, "band_gap_eV": 0.0, "states_at_fermi_level_per_eV_per_atom": 0.28, "unenhanced_sommerfeld_coefficient_mJ_per_K2_per_mol_of_atoms": 0.66, "density_g_per_cm3": 5.69, "volume_Å3_per_atom": 13.0, "magnetic_order": "antiferromagnetic", "kind_of_order_is_decided_in_this_method": true, "net_moment_μB_per_formula_unit": 0.0, "dimensions_of_bonding": 3, "is_polar": false, "nearest_neighbours_Å": {"Fe–C": 2.01, "Rh–C": 2.01, "Ca–C": 3.0}, "neighbours": {"Ca": "8 C at 3.00 Å, 4 Fe at 3.11 Å and 4 Rh at 3.11 Å [CaC₈ cube; 2 more C at 3.48 Å]", "Fe": "4 C at 2.01 Å, 4 Rh at 2.52 Å and 4 Ca at 3.11 Å [FeC₄ tetrahedron, angles 102 to 125°]", "Rh": "4 C at 2.01 Å, 4 Fe at 2.52 Å and 4 Ca at 3.11 Å [RhC₄ tetrahedron, angles 102 to 125°]", "C": "2 Fe at 2.01 Å, 2 Rh at 2.01 Å and 4 Ca at 3.00 Å"}, "shortest_distances_of_other_pairs_Å": {"Ca–Ca": 3.57, "Fe–Fe": 3.57, "Rh–Rh": 3.57}, "lowest_mixture_of_other_formulas": [{"formula": "Ca2RhC2", "space_group": "P-3m1", "share_of_atoms": 0.4, "formation_energy_eV_per_atom": -0.359, "structure_is_by_analogy": true}, {"formula": "Fe5Rh3", "space_group": "Cmmm", "share_of_atoms": 0.32, "formation_energy_eV_per_atom": -0.212, "structure_is_from": "Alexandria"}, {"formula": "C", "share_of_atoms": 0.18}, {"formula": "Ca2C3", "space_group": "C2/m", "share_of_atoms": 0.1, "formation_energy_eV_per_atom": -0.28, "structure_is_from": "our own calculations"}], "energy_above_that_mixture_meV_per_atom": 361}, "structure": {"cell": {"a": 3.569, "c": 10.209}, "sites": [["Ca", "2a", 0, 0, 0], ["Fe", "2c", 0, 0.5, 0.25], ["Rh", "2d", 0, 0.5, 0.75], ["C", "4e", 0, 0, 0.3407]], "relaxed_in": "r²SCAN", "before_relaxation": {"source": "a guess, made by putting other elements into a known structure and scaling its cell", "space_group": "I-4m2", "cell": {"a": 3.711, "c": 8.919}, "sites": [["Ca", "2a", 0, 0, 0], ["Fe", "2c", 0, 0.5, 0.25], ["Rh", "2d", 0, 0.5, 0.75], ["C", "4e", 0, 0, 0.3681]]}}, "notes_on_the_results": {"notes": ["DFT reaches this structure both by itself and after a learned potential has taken the relaxation's first steps. No distortion of lower symmetry was looked for, except any that an order of spins or orbitals brings, so the crystal may be unstable against one.", "Through its 8 C, Ca shares faces with 4 Ca, edges with 4 Ca, 4 Fe and 4 Rh, and corners with 8 Fe and 8 Rh. Through its 4 C, Fe shares edges with 4 Ca and 4 Rh, and corners with 8 Ca and 4 Fe (Fe–C–Fe 125°). Through its 4 C, Rh shares edges with 4 Ca and 4 Fe, and corners with 8 Ca and 4 Rh (Rh–C–Rh 125°).", "The formation energy is relative to fcc Ca, ferromagnetic bcc Fe, fcc Rh and graphite.", "In its magnetic order, a distortion strains the crystal by up to 1.6% and shifts atoms by up to 0.08 Å, which is averaged out in the structure that is given.", "Its electrons could fill whole bands, but these overlap the next by at least 1.10 eV."]}, "run_times": {"relaxation_and_ground_state": ["The learned potential PET-OMat, first guess at the structure, which DFT may not use (5 atoms): 11 s on 4 vCPUs (AMD EPYC).", "r²SCAN single point, 19 runs: from 6 s (5 atoms, 147 k-points, spin-polarised) to 46 s (10 atoms, 400 k-points, spin-polarised, light settings) on 4 vCPUs (AMD EPYC), summing to 6.2 min.", "r²SCAN single point, 5 runs (10 atoms, spin-polarised): from 15 s (288 k-points, light settings) to 25 s (800 k-points) on 16 vCPUs (AMD EPYC), summing to 93 s.", "r²SCAN relaxation, 9 runs (5 atoms): from 6 s (243 k-points, 2 steps) to 35 s (576 k-points, spin-polarised, 8 steps) on 4 vCPUs (AMD EPYC), summing to 3.6 min.", "r²SCAN relaxation, 6 runs: from 8 s (10 atoms, 288 k-points, 3 steps) to 41 s (10 atoms, 288 k-points, spin-polarised, 12 steps) on 16 vCPUs (AMD EPYC), summing to 2.4 min.", "r²SCAN single point with band energies (10 atoms, 800 k-points, bands at 451 k-points, spin-polarised): 64 s on 16 vCPUs (AMD EPYC).", "Together these used 2.0 vCPU-hours."]}}